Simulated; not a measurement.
{"material": "Zr(0001) on MgO(001) (rock salt structure)", "family": "metal films on ceramics with which they would react", "design": {"metal": "Zr(0001)", "substrate": "MgO(001)"}, "interface": "Zr(0001) on MgO(001) (rock salt structure)", "metal_structure": "hcp", "model": "A clean film on a clean face, at 0 K. It is strained to a common cell with at least six of its atoms to a layer, and never to a smaller one or a multiple of that, even where the two lattices match, so it usually meets the face at many different sites. The work of adhesion is the work to part them, or twice the metal's surface energy if that is less. The contact angle follows from it by the Young–Dupré equation.", "method": "r²SCAN+rVV10 with PAW at 450 eV, in the DFT code. The learned potential PET-MAD searched for the face's reconstruction and the film's placing, and DFT relaxed the lowest that it found, with the ceramic's lower half held and the film's outer layers rigid. There is no dipole correction. Each material's crystal and surface energy, and an insulator's band edges, were calculated once beforehand, and aren't among this design's timed runs.", "check_against_measurements": {"summary": "This method failed its check. On 45 pairs that would react, changes in the work of adhesion were 1.3 J/m² from those of liquid drops, mostly read at second hand, where 0.45 was allowed and predicting none gives 0.94. Under half of the large changes had the right sign. The drops' works were divided by 0.78, for temperature. A real drop lies on the products of its reaction, while this film lies on the unreacted crystal. The angle was not scored, and the height and any barrier are unchecked.", "properties": {}}, "known_limit": "The work to part is the strained film's, while the metal's surface energy is the unstrained one. The contact angle, the cap on the work of adhesion and any interface energy therefore mix the two, and may be biased where the strain changes the film's area by over 5%, as it does in this cell. The size of that bias wasn't calculated.", "caution": "Some of these results are doubtful; see the notes after them.", "work_of_adhesion_J_per_m2": 1.45, "work_to_part_J_per_m2": 1.45, "work_to_part_before_sides_relax_J_per_m2": 1.87, "work_to_part_by_PET_MAD_J_per_m2": 1.09, "given_back_as_sides_relax_J_per_m2": {"film": 0.36, "ceramic": 0.06}, "contact_angle_degrees": 105, "metal_surface_energy_J_per_m2": 1.95, "ceramic_surface_energy_mean_of_both_faces_J_per_m2": 1.26, "first_layer_above_highest_ceramic_atom_angstrom": 2.38, "first_layer_to_nearest_ceramic_atom": {"Zr–O": {"least_angstrom": 2.31, "mean_angstrom": 2.42, "film_atoms": 9, "film_atoms_near_the_least": 9, "near_means_within_angstrom": 0.35}, "Zr–Mg": {"least_angstrom": 3.0, "mean_angstrom": 3.13, "film_atoms": 9, "film_atoms_near_the_least": 9, "near_means_within_angstrom": 0.35}}, "in_the_top_angstrom_of_a_cell_of_the_bare_face": "1 O and 1 Mg", "area_angstrom2": 88.0, "film_principal_strains": [0.0593, 0.0194], "angle_as_laid_between_film_shortest_in_plane_bond_and_face_shortest_repeat_degrees": 0.0, "k_mesh": [4, 2, 1], "electron_barrier_with_HSE06_edges_eV": 2.1, "ceramic_HSE06_gap_on_its_mesh_eV": 6.61, "barrier_range_over_the_middle_atoms_eV": 0.29, "barrier_definition": "The bulk's HSE06 conduction edge, lined up on the electrostatic potential at the slab's middle atoms, less the slab's r²SCAN+rVV10 Fermi level. The range is the span of those atoms' line-ups. That span is between single sites of a thin, relaxed slab, and isn't the mean's error. In 173 test designs the innermost atoms alone moved the mean by at most about 0.25 eV.", "bulk_HSE06_and_r2SCAN_edges_seconds_on_16_CPUs": 3, "registry": "Every atom of the first layer ends atop one O of the ceramic, within 0.42 Å sideways.", "structure_relaxed_by_PET_MAD": {"cell_angstrom": [[-5.933, 0.0, 0.0], [-2.966, -14.832, 0.0], [0.0, 0.0, 27.464]], "elements": ["O", "O", "O", "O", "O", "O", "O", "O", "O", "O", "Mg", "Mg", "Mg", "Mg", "Mg", "Mg", "Mg", "Mg", "Mg", "Mg", "O", "O", "O", "O", "O", "O", "O", "O", "O", "O", "Mg", "Mg", "Mg", "Mg", "Mg", "Mg", "Mg", "Mg", "Mg", "Mg", "O", "O", "O", "O", "O", "O", "O", "O", "O", "O", "Mg", "Mg", "Mg", "Mg", "Mg", "Mg", "Mg", "Mg", "Mg", "Mg", "O", "O", "O", "O", "O", "O", "O", "O", "O", "O", "Mg", "Mg", "Mg", "Mg", "Mg", "Mg", "Mg", "Mg", "Mg", "Mg", "Zr", "Zr", "Zr", "Zr", "Zr", "Zr", "Zr", "Zr", "Zr", "Zr", "Zr", "Zr", "Zr", "Zr", "Zr", "Zr", "Zr", "Zr", "Zr", "Zr", "Zr", "Zr", "Zr", "Zr", "Zr", "Zr", "Zr", "Zr", "Zr", "Zr", "Zr", "Zr", "Zr", "Zr", "Zr", "Zr"], "positions_angstrom": [[-4.45, -10.383, 5.5], [-4.45, -7.416, 5.5], [-4.45, -4.45, 5.5], [-4.45, -1.483, 5.5], [-7.416, -10.383, 5.5], [-1.483, -7.416, 5.5], [-1.483, -4.45, 5.5], [-1.483, -1.483, 5.5], [-4.45, -13.349, 5.5], [-7.416, -13.349, 5.5], [-5.933, -11.866, 5.54], [-5.933, -8.9, 5.54], [-5.933, -5.933, 5.54], [-5.933, -2.967, 5.54], [-2.966, -11.866, 5.54], [-2.966, -8.9, 5.54], [-2.966, -5.933, 5.54], [-2.966, -2.967, 5.54], [-2.966, -0.0, 5.54], [-0.0, -0.0, 5.54], [-5.933, -11.866, 7.622], [-5.933, -8.899, 7.622], [-5.933, -5.933, 7.622], [-5.933, -2.966, 7.622], [-2.966, -11.866, 7.622], [-2.966, -8.899, 7.622], [-2.966, -5.933, 7.622], [-2.966, -2.966, 7.622], [-2.966, 0.0, 7.622], [0.0, 0.0, 7.622], [-4.45, -10.383, 7.622], [-4.45, -7.416, 7.622], [-4.45, -4.45, 7.622], [-4.45, -1.483, 7.622], [-7.416, -10.383, 7.622], [-1.483, -7.416, 7.622], [-1.483, -4.45, 7.622], [-1.483, -1.483, 7.622], [-4.45, -13.349, 7.622], [-7.416, -13.349, 7.622], [-4.468, -10.379, 9.727], [-4.455, -7.412, 9.751], [-4.446, -4.453, 9.756], [-4.432, -1.487, 9.729], [-7.396, -10.379, 9.726], [-1.479, -7.411, 9.751], [-1.485, -4.453, 9.756], [-1.498, -1.488, 9.73], [-4.469, -13.349, 9.73], [-7.393, -13.349, 9.73], [-5.932, -11.87, 9.703], [-5.934, -8.891, 9.715], [-5.933, -5.925, 9.735], [-5.932, -2.96, 9.723], [-2.964, -11.87, 9.704], [-2.966, -8.906, 9.718], [-2.967, -5.939, 9.734], [-2.965, -2.974, 9.72], [-2.965, 0.002, 9.707], [0.002, 0.006, 9.706], [-5.926, -11.854, 11.922], [-5.932, -8.858, 11.883], [-5.93, -5.87, 11.903], [-5.928, -2.901, 11.829], [-2.961, -11.865, 11.735], [-2.964, -8.954, 11.802], [-2.965, -5.998, 11.892], [-2.961, -3.008, 11.888], [-2.96, -0.023, 11.912], [0.005, 0.009, 11.743], [-4.425, -10.393, 11.826], [-4.434, -7.436, 11.879], [-4.454, -4.429, 11.891], [-4.464, -1.463, 11.839], [-7.436, -10.397, 11.837], [-1.498, -7.442, 11.88], [-1.471, -4.436, 11.89], [-1.46, -1.468, 11.837], [-4.396, -13.348, 11.861], [-7.462, -13.346, 11.868], [-2.958, -3.087, 14.299], [-5.942, -2.377, 14.43], [-2.957, -0.047, 14.219], [-2.976, -6.239, 14.365], [-5.94, -5.693, 14.346], [-3.003, -9.612, 14.471], [-5.931, -8.822, 14.264], [-8.918, -13.564, 14.789], [-5.893, -11.842, 14.22], [-4.633, -3.806, 16.784], [-1.717, -1.666, 16.821], [-4.683, -0.492, 16.837], [-4.644, -7.074, 16.79], [-1.668, -4.898, 16.794], [-4.784, -10.242, 16.866], [-7.615, -8.189, 16.791], [-5.034, -13.389, 16.918], [-7.731, -11.572, 16.808], [-2.897, -3.517, 19.395], [-5.864, -1.869, 19.395], [-2.897, -0.221, 19.395], [-2.897, -6.814, 19.395], [-5.864, -5.166, 19.395], [-2.897, -10.11, 19.395], [-5.864, -8.462, 19.395], [-8.83, -13.406, 19.395], [-5.864, -11.758, 19.395], [-4.875, -3.518, 21.964], [-1.908, -1.869, 21.964], [-4.875, -0.221, 21.964], [-4.875, -6.814, 21.964], [-1.908, -5.166, 21.964], [-4.875, -10.11, 21.964], [-7.842, -8.462, 21.964], [-4.875, -13.406, 21.964], [-7.842, -11.758, 21.964]]}, "structure_relaxed_by_DFT": {"cell_angstrom": [[-5.933, 0.0, 0.0], [-2.966, -14.832, 0.0], [0.0, 0.0, 27.464]], "elements": ["O", "O", "O", "O", "O", "O", "O", "O", "O", "O", "Mg", "Mg", "Mg", "Mg", "Mg", "Mg", "Mg", "Mg", "Mg", "Mg", "O", "O", "O", "O", "O", "O", "O", "O", "O", "O", "Mg", "Mg", "Mg", "Mg", "Mg", "Mg", "Mg", "Mg", "Mg", "Mg", "O", "O", "O", "O", "O", "O", "O", "O", "O", "O", "Mg", "Mg", "Mg", "Mg", "Mg", "Mg", "Mg", "Mg", "Mg", "Mg", "O", "O", "O", "O", "O", "O", "O", "O", "O", "O", "Mg", "Mg", "Mg", "Mg", "Mg", "Mg", "Mg", "Mg", "Mg", "Mg", "Zr", "Zr", "Zr", "Zr", "Zr", "Zr", "Zr", "Zr", "Zr", "Zr", "Zr", "Zr", "Zr", "Zr", "Zr", "Zr", "Zr", "Zr", "Zr", "Zr", "Zr", "Zr", "Zr", "Zr", "Zr", "Zr", "Zr", "Zr", "Zr", "Zr", "Zr", "Zr", "Zr", "Zr", "Zr", "Zr"], "positions_angstrom": [[-4.45, -10.383, 5.5], [-4.45, -7.416, 5.5], [-4.45, -4.45, 5.5], [-4.45, -1.483, 5.5], [-7.416, -10.383, 5.5], [-1.483, -7.416, 5.5], [-1.483, -4.45, 5.5], [-1.483, -1.483, 5.5], [-4.45, -13.349, 5.5], [-7.416, -13.349, 5.5], [-5.933, -11.866, 5.54], [-5.933, -8.9, 5.54], [-5.933, -5.933, 5.54], [-5.933, -2.967, 5.54], [-2.966, -11.866, 5.54], [-2.966, -8.9, 5.54], [-2.966, -5.933, 5.54], [-2.966, -2.967, 5.54], [-2.966, -0.0, 5.54], [0.0, -0.0, 5.54], [-5.933, -11.866, 7.622], [-5.933, -8.899, 7.622], [-5.933, -5.933, 7.622], [-5.933, -2.966, 7.622], [-2.966, -11.866, 7.622], [-2.966, -8.899, 7.622], [-2.966, -5.933, 7.622], [-2.966, -2.966, 7.622], [-2.966, 0.0, 7.622], [0.0, 0.0, 7.622], [-4.45, -10.383, 7.622], [-4.45, -7.416, 7.622], [-4.45, -4.45, 7.622], [-4.45, -1.483, 7.622], [-7.416, -10.383, 7.622], [-1.483, -7.416, 7.622], [-1.483, -4.45, 7.622], [-1.483, -1.483, 7.622], [-4.45, -13.349, 7.622], [-7.416, -13.349, 7.622], [-4.461, -10.372, 9.695], [-4.453, -7.417, 9.747], [-4.452, -4.448, 9.759], [-4.451, -1.483, 9.739], [-7.403, -10.381, 9.711], [-1.489, -7.413, 9.741], [-1.486, -4.448, 9.759], [-1.484, -1.48, 9.745], [-4.459, -13.356, 9.693], [-7.4, -13.347, 9.709], [-5.931, -11.864, 9.687], [-5.942, -8.895, 9.712], [-5.936, -5.932, 9.74], [-5.935, -2.962, 9.738], [-2.96, -11.864, 9.677], [-2.962, -8.899, 9.71], [-2.971, -5.934, 9.739], [-2.968, -2.964, 9.74], [-2.972, -0.001, 9.71], [0.008, 0.003, 9.707], [-5.891, -11.864, 11.849], [-5.96, -8.916, 11.829], [-5.941, -5.932, 11.87], [-5.934, -2.923, 11.872], [-2.973, -11.864, 11.685], [-2.962, -8.948, 11.827], [-2.973, -5.968, 11.876], [-2.971, -2.959, 11.87], [-2.983, 0.021, 11.826], [0.012, 0.056, 11.816], [-4.416, -10.381, 11.738], [-4.454, -7.444, 11.86], [-4.456, -4.438, 11.875], [-4.462, -1.432, 11.847], [-7.442, -10.44, 11.816], [-1.501, -7.459, 11.853], [-1.487, -4.453, 11.875], [-1.476, -1.446, 11.854], [-4.411, -13.345, 11.734], [-7.437, -13.288, 11.81], [-2.963, -2.97, 14.27], [-5.95, -2.789, 14.294], [-2.949, 0.105, 14.2], [-2.992, -6.077, 14.293], [-5.942, -5.909, 14.279], [-3.127, -9.309, 14.314], [-5.935, -9.005, 14.218], [-9.041, -14.408, 14.315], [-5.471, -11.862, 14.123], [-4.635, -3.884, 16.666], [-1.657, -1.708, 16.637], [-4.637, -0.572, 16.628], [-4.644, -7.15, 16.641], [-1.672, -4.981, 16.67], [-4.764, -10.273, 16.74], [-7.628, -8.294, 16.62], [-4.766, -13.425, 16.741], [-7.715, -11.816, 16.332], [-2.87, -3.605, 19.166], [-5.837, -1.957, 19.166], [-2.87, -0.309, 19.166], [-2.87, -6.901, 19.166], [-5.837, -5.253, 19.166], [-2.87, -10.197, 19.166], [-5.837, -8.549, 19.166], [-8.803, -13.493, 19.166], [-5.837, -11.845, 19.166], [-4.848, -3.605, 21.735], [-1.882, -1.957, 21.735], [-4.848, -0.309, 21.735], [-4.848, -6.901, 21.735], [-1.882, -5.253, 21.735], [-4.848, -10.197, 21.735], [-7.814, -8.549, 21.735], [-4.848, -13.493, 21.735], [-7.814, -11.845, 21.735]]}, "notes_on_the_results": {"warnings": ["The first layer's atoms have moved sideways against one another by 0.7 Å in rms, so that layer has turned or rearranged under the rest of the film, and the results are for that structure. In PET-MAD this placing takes 1.09 J/m² to part, against a median of 1.09 for all 16.", "By PET-MAD's energies of known phases, these two would react, by 0.03 eV an atom. This is their contact before any new phase has grown."]}, "run_times": ["search of a film's placings with PET-MAD (116 atoms): 69 s on 16 vCPUs (AMD EPYC).", "r²SCAN+rVV10 relaxation of a slab, 5 runs (36 to 116 atoms): 78 to 1,668 s each on 16 vCPUs (Intel Xeon).", "r²SCAN+rVV10 levels of a slab (116 atoms): 72 s on 16 vCPUs (AMD EPYC)."]}